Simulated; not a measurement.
{"formula": "Bi2GaO5", "space_group": "C2/c", "property": "band gap", "method": {"name": "HSE06, without phonons or spin–orbit coupling, but for the values that name the coupling", "program": "dft", "known_error": "In our tests HSE06 closed several narrow gaps, of up to 0.3 eV, and an optical one of 0.75 eV. A zero can also be false where the real crystal has a lower symmetry."}, "notes": ["The calculation keeps the crystal's symmetry, so it could miss a gap that needs orbitals or charges to order, or atoms to pair."], "caution": "The crystal's structure or ground state is in some doubt; see the notes after the results.", "values": {"band_gap_eV": 0.0, "band_gap_with_spin_orbit_eV": 0.0}, "structure": {"cell": {"a": 15.566, "b": 6.98, "c": 10.801, "beta": 122.36}, "sites": [["Bi", "8f", 0.0412, 0.2323, 0.4829], ["Bi", "8f", 0.1418, 0.3858, 0.8462], ["Ga", "8f", 0.1932, 0.1028, 0.3017], ["O", "8f", 0.0082, 0.3653, 0.88], ["O", "8f", 0.0942, 0.0259, 0.1156], ["O", "8f", 0.1335, 0.3068, 0.3359], ["O", "8f", 0.1861, 0.3561, 0.6849], ["O", "8f", 0.2128, 0.0905, 0.9326]], "relaxed_in": "r²SCAN", "starting_structure": "a calculated one from the Alexandria database"}, "ground_state": {"method": "r²SCAN", "program": "dft", "energy_above_hull_meV_per_atom": 87, "band_gap_eV": 0.0, "band_gap_with_spin_orbit_eV": 0.0, "magnetic_order": "none"}, "notes_on_the_results": {"notes": ["When HSE06 is made self-consistent with spin–orbit coupling, there is still no gap.", "The remaining notes are on the crystal's structure and ground state.", "The ground state's Fermi level lies about 0.7 eV below a gap of about 2.3 eV, with 4 holes between them for every 32 atoms.", "By the formula's charges, its Bi has a partly filled s shell, so in the real crystal those ions may split into two valences and open a gap. In our tests BaBiO₃, SrBiO₃ and BiO₂ were metals with one Bi site, but had gaps in lower forms with two."]}, "run_times": {"this_property": ["HSE06 single point with band energies (32 atoms, 36 k-points, bands at 4 k-points): 4.5 min on 32 vCPUs (AMD EPYC).", "r²SCAN+SOC single point with band energies (32 atoms, 60 k-points, with a search for the band edges over many further k-points): 4.2 min on 16 vCPUs (AMD EPYC).", "HSE06+SOC single point with band energies (32 atoms, 36 k-points, bands at 2 k-points): 9.5 h on 8 vCPUs (AMD EPYC).", "Together these used 80 vCPU-hours."]}}